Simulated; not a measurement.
{"series": "Mo(CH2CCH2)* → Mo* + CH2CCH2*, on the clean faces of conductors", "what_changes": "the face", "about": "These values are gathered from the members' own records, and the series may have further members that aren't given here. A pair of members is compared in the methods that have both. The methods disagree on it if two put it in opposite orders, each by more than any stated margin, and it's otherwise too close to tell if one is within that margin. Signs are counted likewise. A percentage is null where the mean size is within the margin. Agreement between methods doesn't show that they're right.", "quantities": [{"quantity": "the reaction's energy, in eV", "methods_and_checks": ["Plane-wave PAW DFT. rev-vdW-DF2 made the structures and vibrations, from starts that learned potentials proposed, and r²SCAN+rVV10, optB88-vdW and RPBE are single points on those structures. optB88-vdW is close kin to rev-vdW-DF2, so their agreement shows little, and RPBE has no dispersion, so it binds large fragments too weakly. A star marks what is adsorbed. Each fragment is alone in its cell on a clean face, where a film that grows is crowded and rough. Energies are electronic, with no zero-point energy unless they say so. Against 9 binding energies of H, O and small molecules on Ru, Rh and Ir, derived from measurements, the mean absolute error was 0.33 eV (29% of the mean size) in rev-vdW-DF2, 0.49 (43%) in r²SCAN+rVV10, 0.33 (29%) in optB88-vdW and 0.29 (25%) in RPBE. In rev-vdW-DF2, all of them were too strong. RPBE's error is mostly that of NH₃ and two alkanes, which it binds too weakly or not at all. In rev-vdW-DF2, 7 differences between them of over 0.2 eV (0.61 on average) were 25% off, and 100% had the right sign. So rev-vdW-DF2 missed our pass mark (0.2 eV and 25%, with differences under 50% off and 85% right in sign). Trends between faces are barely tested. No measured case had a halogen, a precursor or a large ligand, or was on Mo or a compound. In all 26 whole reactions that were checked against tabulated enthalpies (of metal halides, carbonyls and RuO₄), all four methods put the way from the gaseous precursor to the film too far uphill, by a mean 1.6 to 1.9 eV a molecule (47% to 57% of the mean size). Their spread doesn't show this error, and how it's shared among the steps is unknown."], "members": [{"member": "Mo(111)", "rev-vdW-DF2": 0.24, "r²SCAN+rVV10": 0.36, "optB88-vdW": 0.17, "RPBE": 0.24}, {"member": "Mo(321)", "rev-vdW-DF2": 0.01, "r²SCAN+rVV10": 0.01, "optB88-vdW": 0.09, "RPBE": 0.15}], "agreement": {"margin": 0.05, "all methods but RPBE": {"on_each_member's_sign": {"agree": 1, "disagree": 0, "too_close_to_tell": 1}, "on_each_pair's_order": {"agree": 1, "disagree": 0}}, "all methods": {"on_each_member's_sign": {"agree": 1, "disagree": 0, "too_close_to_tell": 1}, "on_each_pair's_order": {"agree": 1, "disagree": 0}}, "r²SCAN+rVV10 against rev-vdW-DF2": {"on_each_member's_sign": {"agree": 1, "disagree": 0, "too_close_to_tell": 1}, "on_each_pair's_order": {"agree": 1, "disagree": 0}, "mean_difference": 0.06, "mean_absolute_difference_as_percent_of_the_mean_size": 48.0, "mean_absolute_difference_in_changes_between_members_as_percent_of_their_mean_size": 52.2}, "optB88-vdW against rev-vdW-DF2": {"on_each_member's_sign": {"agree": 1, "disagree": 0, "too_close_to_tell": 1}, "on_each_pair's_order": {"agree": 1, "disagree": 0}, "mean_difference": 0.005, "mean_absolute_difference_as_percent_of_the_mean_size": 60.0, "mean_absolute_difference_in_changes_between_members_as_percent_of_their_mean_size": 65.2}, "RPBE against rev-vdW-DF2": {"on_each_member's_sign": {"agree": 1, "disagree": 0, "too_close_to_tell": 1}, "on_each_pair's_order": {"agree": 1, "disagree": 0}, "mean_difference": 0.07, "mean_absolute_difference_as_percent_of_the_mean_size": 56.0, "mean_absolute_difference_in_changes_between_members_as_percent_of_their_mean_size": 60.9}}}, {"quantity": "the barrier, as the rise from the reactants to the highest of them, the top and the products, in eV", "methods_and_checks": ["Plane-wave PAW DFT. rev-vdW-DF2 made the structures and vibrations, from starts that learned potentials proposed, and r²SCAN+rVV10, optB88-vdW and RPBE are single points on those structures. optB88-vdW is close kin to rev-vdW-DF2, so their agreement shows little, and RPBE has no dispersion, so it binds large fragments too weakly. A star marks what is adsorbed. Each fragment is alone in its cell on a clean face, where a film that grows is crowded and rough. Energies are electronic, with no zero-point energy unless they say so. Against 15 barriers of small molecules on Ru, Rh, Ir and NiAl, derived from measurements (three are those of functionals that match molecular beams, one of them RPBE), the mean absolute error was 0.41 eV (46% of the mean size) in rev-vdW-DF2, 0.50 (55%) in r²SCAN+rVV10, 0.35 (39%) in optB88-vdW and 0.16 (18%) in RPBE. On average rev-vdW-DF2 put the 7 from the gas 0.56 eV (77%) too low, the 5 splittings on the surface 0.29 eV (31%) too low and the 3 recombinations 0.28 eV (22%) too high. In rev-vdW-DF2, 29 differences between them of over 0.2 eV (0.87 on average) were 58% off, and 86% had the right sign. So rev-vdW-DF2 missed our pass mark (0.2 eV and 25%, with differences under 50% off and 85% right in sign). RPBE met it. Trends between faces are barely tested. No measured case had a halogen, a precursor or a large ligand, or was on Mo or a silicide. In all 26 whole reactions that were checked against tabulated enthalpies (of metal halides, carbonyls and RuO₄), all four methods put the way from the gaseous precursor to the film too far uphill, by a mean 1.6 to 1.9 eV a molecule (47% to 57% of the mean size). Their spread doesn't show this error, and how it's shared among the steps is unknown."], "members": [{"member": "Mo(111)", "note": "On a rigid slab the saddle has no imaginary mode, so its lowest one is left out of the rates.", "rev-vdW-DF2": 0.68, "r²SCAN+rVV10": 0.82, "optB88-vdW": 0.64, "RPBE": 0.79}, {"member": "Mo(321)", "r²SCAN+rVV10": 0.9, "optB88-vdW": 0.76, "RPBE": 0.68}]}]}